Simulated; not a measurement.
{"formula": "Ce5ZrN6", "space_group": "C2/m", "property": "relaxed structure and formation energy", "method": {"name": "r²SCAN", "program": "dft", "known_error": "On compounds other than oxides and halides in our tests, it missed measured formation enthalpies by 0.06 eV per atom and volumes by 1.6% on average. Its competing phases and elements may have used any of our builds. Put on one zero, their energies agreed within 0.13 meV per atom in nine of ten, but about one magnetic run in fifty ended in another state."}, "notes": ["A learned potential took the relaxation's first steps, and DFT finished it. No distortion of lower symmetry was looked for, except any that an order of spins or orbitals brings, so the crystal may be unstable against one.", "The hull is built from a list of measured and predicted phases of these elements, in the same method. Most of those were relaxed by a learned potential and then loosely by DFT, which in a few left the potential's cell as it was.", "In our tests the cohesive energies of 22 transition metals missed by 0.4 eV per atom on average, and a compound carries its elements' errors in proportion.", "The states at the Fermi level are averaged over about 0.1 eV.", "A label such as Ce1 counts that element's sites, in the structure's order.", "The formation energy is relative to fcc Ce, ω-Zr (lower in r²SCAN than its usual form) and N₂ molecules.", "Our list of phases has no other structure of this formula, so none was compared.", "r²SCAN leaves the 4f electron of trivalent Ce at the Fermi level, which can make an insulator a metal. A partly filled 4f shell has several states in r²SCAN, and a calculation can end in one that is up to 0.1 eV per atom above the lowest.", "r²SCAN can give a metal moments that are too large, or that the real one lacks, and can choose the wrong order.", "The moment on Ce is the spin alone, without the orbital moment, which opposes the spin and is usually larger."], "caution": "Some of these results are doubtful; see the notes after them.", "structure": {"cell": {"a": 6.11, "b": 10.575, "c": 6.097, "beta": 109.39}, "sites": [["Ce", "2a", 0, 0, 0], ["Ce", "4g", 0, 0.334, 0], ["Ce", "4h", 0, 0.1667, 0.5], ["Zr", "2d", 0, 0.5, 0.5], ["N", "4i", 0.268, 0, 0.7389], ["N", "8j", 0.2332, 0.3443, 0.7331]], "relaxed_in": "r²SCAN", "before_relaxation": {"source": "a calculated one from the Alexandria database", "space_group": "C2/m", "cell": {"a": 6.086, "b": 10.532, "c": 6.081, "beta": 109.44}, "sites": [["Ce", "2a", 0, 0, 0], ["Ce", "4g", 0, 0.3332, 0], ["Ce", "4h", 0, 0.1665, 0.5], ["Zr", "2d", 0, 0.5, 0.5], ["N", "4i", 0.2639, 0, 0.7416], ["N", "8j", 0.2371, 0.3416, 0.7369]]}}, "values": {"formation_energy_eV_per_atom": -1.737, "energy_above_hull_meV_per_atom": 16, "cohesive_energy_eV_per_atom": 6.26, "band_gap_eV": 0.0, "states_at_fermi_level_per_eV_per_atom": 0.87, "unenhanced_sommerfeld_coefficient_mJ_per_K2_per_mol_of_atoms": 2.04, "density_g_per_cm3": 7.83, "volume_Å3_per_atom": 15.48, "magnetic_order": "ferromagnetic", "kind_of_order_is_decided_in_this_method": false, "net_moment_μB_per_formula_unit": 3.35, "dimensions_of_bonding": 3, "is_polar": false, "nearest_neighbours_Å": {"Zr–N": 2.33, "Ce–N": 2.48}, "neighbours": {"Ce1": "6 N (4 at 2.50 and 2 at 2.64 Å), 10 Ce (8 at 3.52 and 2 at 3.53 Å) and 2 Zr at 3.53 Å [CeN₆ octahedron, angles 82 to 98°]", "Ce2": "6 N (2 at 2.48, 2 at 2.50 and 2 at 2.66 Å), 10 Ce (1 at 3.51, 4 at 3.52 and 5 at 3.53 Å) and 2 Zr at 3.52 Å [CeN₆ octahedron, angles 83 to 94°]", "Ce3": "6 N (4 at 2.50 and 2 at 2.52 Å), 9 Ce (4 at 3.52 and 5 at 3.53 Å) and 3 Zr (1 at 3.52 and 2 at 3.53 Å) [CeN₆ octahedron, angles 82 to 94°]", "Zr": "6 N (4 at 2.33 and 2 at 2.35 Å) and 12 Ce (6 at 3.52 and 6 at 3.53 Å) [ZrN₆ octahedron]", "N1": "1 Zr at 2.35 Å and 5 Ce (2 at 2.48, 2 at 2.52 and 1 at 2.64 Å)", "N2": "1 Zr at 2.33 Å and 5 Ce (4 at 2.50 and 1 at 2.66 Å)"}, "lowest_mixture_of_other_formulas": [{"formula": "CeN", "space_group": "Fm-3m", "share_of_atoms": 0.667, "formation_energy_eV_per_atom": -1.7, "structure_is_from": "the Materials Project"}, {"formula": "CeZrN2", "space_group": "R-3m", "share_of_atoms": 0.333, "formation_energy_eV_per_atom": -1.859, "structure_is_by_analogy": true}], "energy_above_that_mixture_meV_per_atom": 16}, "notes_on_the_results": {"notes": ["Through their 6 N, Ce1 and Ce2 each share edges with 10 Ce and 2 Zr, and corners with 4 Ce (Ce–N–Ce 172 to 173°) and 2 Zr. Through its 6 N, Ce3 shares edges with 9 Ce and 3 Zr, and corners with 6 Ce (Ce–N–Ce 172 to 173°). Through its 6 N, Zr shares edges with 12 Ce, and corners with 6 Ce.", "The relaxed crystal is itself among the listed phases, one from Alexandria.", "The magnetic order is undecided, since the lowest states are too close to rank with confidence."]}, "run_times": {"relaxation_and_ground_state": ["The learned potential PET-MAD, first guess at the structure, which DFT may not use (12 atoms): 12 s on 4 vCPUs (AMD EPYC).", "r²SCAN single point, 2 runs (12 atoms): 14 s (192 k-points, light settings) and 16 s (60 k-points, spin-polarised) on 4 vCPUs (Intel Xeon).", "r²SCAN single point, 36 runs (spin-polarised): from 10 s (12 atoms, 192 k-points, light settings) to 67 s (12 atoms, 8×8×8 k-mesh) on 16 vCPUs (Intel Xeon), summing to 20 min.", "r²SCAN relaxation, 3 runs (spin-polarised): from 30 s (12 atoms, 6×6×6 k-mesh, 6 steps) to 58 s (24 atoms, 256 k-points, 4 steps) on 16 vCPUs (Intel Xeon), summing to 2.3 min.", "r²SCAN single point with band energies (12 atoms, 8×8×8 k-mesh, bands at 354 k-points, spin-polarised): 36 s on 16 vCPUs (Intel Xeon).", "Together these used 6.1 vCPU-hours."]}}